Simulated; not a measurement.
{"formula": "WCrCoIr", "space_group": "Pmmm", "property": "Mössbauer parameters", "of": {"nucleus": "193Ir"}, "method": {"name": "r²SCAN", "program": "dft", "known_error": "These runs use the DFT code's usual PAW data, as the ground state did."}, "notes": ["The hyperfine field rests on the calculated magnetic order, leaves out its orbital and dipolar parts, which can be as large, and isn't given as a value. It has hardly been tested at this nucleus, and may be several times off.", "Spin–orbit coupling is left out, which can move the gradients at and beside W and Ir. In our tests it moved some heavy elements' by next to nothing, and Bi's in Bi₂Se₃ by over half.", "The gradients are those of the magnetic state, whose order, uneven filling of the orbitals or slight distortion can give a site a gradient or an asymmetry that the structure's symmetry forbids.", "The remaining notes are on the crystal's structure and ground state.", "r²SCAN puts the magnetic metals Cr, Fe and Co too low in energy beside many of their compounds, so one that has been made can seem unstable, most of all where that element is among its competing phases.", "r²SCAN can give a metal moments that are too large, or that the real one lacks, and can choose the wrong order."], "caution": "The crystal's structure or ground state is in some doubt; see the notes after the results.", "values": {"sites": {"Ir": {"isomer_shift_mm_per_s": 1.6, "quadrupole_splitting_mm_per_s": -0.93, "Vzz_1e21_V_per_m2": -5.52, "asymmetry": 0.77, "Vzz_axis": "along b", "contact_hyperfine_field_T": null}}}, "structure": {"cell": {"a": 3.697, "b": 3.78, "c": 3.765}, "sites": [["W", "1a", 0, 0, 0], ["Cr", "1d", 0.5, 0, 0.5], ["Co", "1f", 0.5, 0.5, 0], ["Ir", "1g", 0, 0.5, 0.5]], "relaxed_in": "r²SCAN", "starting_structure": "a calculated one from the Alexandria database"}, "ground_state": {"method": "r²SCAN", "program": "dft", "energy_above_hull_meV_per_atom": 143, "magnetic_order": "ferrimagnetic", "kind_of_order_is_decided_in_this_method": false}, "notes_on_the_results": {"notes": ["The parameters are for atoms at rest. Velocities are for the γ ray of 73 keV. The splitting has the sign of eQVzz, for the ground level's tabulated quadrupole moment Q of +751 mb (Stone, IAEA, INDC(NDS)-0833, 2021).", "At Ir the calculation gives a contact hyperfine field of −27.2 T, counted as positive along the crystal's net spin moment.", "By Löwdin's projections in the DFT code, Ir's d orbitals hold 7.91 electrons, and dxy + dx²−y² − (dxz + dyz)/2 − dz² is +0.03, with z along the axis of Vzz. These counts move charge from anions to cations, so they compare only between sites with like neighbours, and to about 0.03 electron. A positive imbalance makes Vzz more positive, but uneven p orbitals, which aren't counted, often outweigh it.", "The isomer shift is against Ir metal, from the density at the nucleus by a straight line that is fitted to the measured shifts of 7 sites. So few sites make the known error itself unsure, and five of them are complex ions, which we calculated in salts of our own choice.", "The remaining notes are on the crystal's structure and ground state.", "The magnetic order is undecided, since the lowest states are too close to rank with confidence."]}, "run_times": {"this_property": ["r²SCAN single point with electric field gradients (4 atoms, 18,522 k-points, spin-polarised): 4.3 min on 16 vCPUs (Intel Xeon).", "r²SCAN single point with electric field gradients on a coarser k-mesh as a check (4 atoms, 7,200 k-points, spin-polarised): 76 s on 16 vCPUs (Intel Xeon).", "r²SCAN single point (4 atoms, 4,050 k-points, spin-polarised): 50 s on 16 vCPUs (AMD EPYC).", "Together these used 1.7 vCPU-hours."]}}